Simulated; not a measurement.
{"formula": "C16H16O6", "space_group": "P-1", "property": "electric field gradients and quadrupole couplings", "method": {"name": "r²SCAN+rVV10", "program": "dft", "known_error": "In our tests on 74 crystals, 83 quadrupole couplings of various elements lay typically 10% from the measured ones, and within 25% four times in five, though small ones can be far off."}, "notes": ["The gradients are for atoms at rest. Vzz is the tensor's principal value of largest size. A coupling is the size of eQVzz/h, for the isotope's tabulated quadrupole moment Q (Stone, IAEA, INDC(NDS)-0833, 2021). A site's number counts its element's sites in the structure's order.", "Our tests had no ²H. Where water or a CH₃, NH₃ or NH₄ group turns, a measured coupling is an average, and can be far smaller.", "The remaining notes are on the crystal's structure and ground state.", "In a crystal of molecules, the gap in r²SCAN+rVV10 was typically 35 to 45% narrower than by G₀W₀ in our tests."], "caution": "Some of these results are doubtful; see the notes after them.", "values": {"sites": {"C1": {"Vzz_1e21_V_per_m2": 5.13, "asymmetry": 0.02}, "C2": {"Vzz_1e21_V_per_m2": 3.46, "asymmetry": 0.93}, "C3": {"Vzz_1e21_V_per_m2": 3.89, "asymmetry": 0.22}, "C4": {"Vzz_1e21_V_per_m2": 2.03, "asymmetry": 0.15}, "C5": {"Vzz_1e21_V_per_m2": -3.5, "asymmetry": 0.37}, "C6": {"Vzz_1e21_V_per_m2": 3.16, "asymmetry": 0.23}, "C7": {"Vzz_1e21_V_per_m2": 2.35, "asymmetry": 0.35}, "C8": {"Vzz_1e21_V_per_m2": 2.09, "asymmetry": 0.31}, "H1": {"Vzz_1e21_V_per_m2": 2.81, "asymmetry": 0.09, "isotope": "2H", "quadrupole_coupling_size_MHz": 0.194, "highest_NQR_line_MHz": 0.15}, "H2": {"Vzz_1e21_V_per_m2": 2.74, "asymmetry": 0.09, "isotope": "2H", "quadrupole_coupling_size_MHz": 0.189, "highest_NQR_line_MHz": 0.146}, "H3": {"Vzz_1e21_V_per_m2": 2.6, "asymmetry": 0.08, "isotope": "2H", "quadrupole_coupling_size_MHz": 0.179, "highest_NQR_line_MHz": 0.138}, "H4": {"Vzz_1e21_V_per_m2": 2.74, "asymmetry": 0.1, "isotope": "2H", "quadrupole_coupling_size_MHz": 0.189, "highest_NQR_line_MHz": 0.147}, "H5": {"Vzz_1e21_V_per_m2": 2.91, "asymmetry": 0.08, "isotope": "2H", "quadrupole_coupling_size_MHz": 0.201, "highest_NQR_line_MHz": 0.155}, "H6": {"Vzz_1e21_V_per_m2": 2.6, "asymmetry": 0.08, "isotope": "2H", "quadrupole_coupling_size_MHz": 0.18, "highest_NQR_line_MHz": 0.138}, "H7": {"Vzz_1e21_V_per_m2": 2.82, "asymmetry": 0.05, "isotope": "2H", "quadrupole_coupling_size_MHz": 0.195, "highest_NQR_line_MHz": 0.149}, "H8": {"Vzz_1e21_V_per_m2": 2.95, "asymmetry": 0.07, "isotope": "2H", "quadrupole_coupling_size_MHz": 0.204, "highest_NQR_line_MHz": 0.156}, "O1": {"Vzz_1e21_V_per_m2": 15.5, "asymmetry": 0.39, "Vzz_axis": "at 34° to its shortest bond (to C)", "isotope": "17O", "quadrupole_coupling_size_MHz": 9.61, "highest_NQR_line_MHz": 2.8}, "O2": {"Vzz_1e21_V_per_m2": -14.5, "asymmetry": 0.01, "Vzz_axis": "at 90° to its shortest bond (to C)", "isotope": "17O", "quadrupole_coupling_size_MHz": 9.0, "highest_NQR_line_MHz": 2.7}, "O3": {"Vzz_1e21_V_per_m2": 17.5, "asymmetry": 0.73, "Vzz_axis": "at 33° to its shortest bond (to C)", "isotope": "17O", "quadrupole_coupling_size_MHz": 10.8, "highest_NQR_line_MHz": 3.0}}}, "structure": {"cell": {"a": 6.78, "b": 7.298, "c": 7.922, "alpha": 67.8, "beta": 73.83, "gamma": 73.55}, "sites": [["C", "2i", 0.0057, 0.2664, 0.4056], ["C", "2i", 0.1805, 0.4699, 0.1288], ["C", "2i", 0.2446, 0.6724, 0.0424], ["C", "2i", 0.3426, 0.0428, 0.8159], ["C", "2i", 0.3883, 0.8823, 0.7507], ["C", "2i", 0.3816, 0.2324, 0.6922], ["C", "2i", 0.4679, 0.26, 0.5082], ["C", "2i", 0.4797, 0.9035, 0.5607], ["H", "2i", 0.0593, 0.7267, 0.4547], ["H", "2i", 0.115, 0.7357, 0.6595], ["H", "2i", 0.1008, 0.7883, 0.0471], ["H", "2i", 0.1319, 0.1348, 0.4065], ["H", "2i", 0.28, 0.0278, 0.9607], ["H", "2i", 0.3437, 0.6838, 0.125], ["H", "2i", 0.339, 0.3559, 0.7478], ["H", "2i", 0.5059, 0.5932, 0.5862], ["O", "2i", 0.0867, 0.4486, 0.3048], ["O", "2i", 0.2056, 0.3477, 0.0523], ["O", "2i", 0.3514, 0.6942, 0.8578]], "relaxed_in": "r²SCAN+rVV10", "starting_structure": "a measured one from the Crystallography Open Database"}, "ground_state": {"method": "r²SCAN+rVV10", "program": "dft", "energy_above_hull_meV_per_atom": 226, "magnetic_order": "none"}, "notes_on_the_results": {"notes": ["By Löwdin's projections, O1's p orbital along the axis of Vzz holds 1.27 electrons, and the two across it 1.71 each on average; O2's p orbital along the axis of Vzz holds 1.81 electrons, and the two across it 1.48 each on average; O3's p orbital along the axis of Vzz holds 1.25 electrons, and the two across it 1.73 each on average. These counts move charge from anions to cations, so they compare only between sites with like neighbours, and to about 0.03 electron. In our tests such counts followed large changes of a gradient, but not always those of about 10%.", "Where the asymmetry is near 1, Vzz's sign and axis say little.", "The remaining notes are on the crystal's structure and ground state.", "Its volume ends 8% smaller than in the measured structure from which it began. The calculation leaves out thermal and zero-point expansion."]}, "run_times": {"this_property": ["r²SCAN+rVV10 single point with electric field gradients (38 atoms, 144 k-points): 10 s on 16 vCPUs (AMD EPYC).", "r²SCAN+rVV10 single point (38 atoms, 144 k-points): 39 s on 16 vCPUs (Intel Xeon).", "Together these used 13 vCPU-minutes."]}}